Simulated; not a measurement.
{"formula": "Y2SiO5", "space_group": "C2/c", "property": "Seebeck coefficient against doping and temperature", "of": {"carriers": "holes"}, "method": {"name": "Boltzmann equation at a constant relaxation time, on HSE06's bands with spin–orbit coupling, as our own script fitted them to its levels and r²SCAN's", "program": "The DFT code and BoltzTraP2 26.3.1", "known_error": "In our only tests with gaps over 1 eV in r²SCAN, on three oxides and TiCoSb, whose gaps reach 2.2 eV, it fell short of all 14 measured coefficients, typically by a third. Our checks add no k-points between the lines that a note describes, so a value can occasionally be off by several times what they show, above all where many bands cross near an edge, as in a supercell."}, "notes": ["Each mass is that of one parabolic band with as many holes and the same conductivity or Seebeck coefficient.", "While one sign of carrier conducts, the coefficient depends on how the relaxation time changes with energy, and not on its length. The second set of values has scattering in proportion to the density of states, which in doped crystals missed measurements by more, nearly always falling short, and sometimes had the wrong sign.", "Doping only moves the Fermi level in the static crystal's bands, which is crude at 10²¹ per cm³. Phonon drag and polarons are left out, and whether the crystal can be so doped or so heated isn't calculated.", "The remaining notes are on the crystal's structure and ground state.", "The gap in r²SCAN is typically 20 to 30% too narrow, by our tests."], "caution": "Some of these results are doubtful; see the notes after them.", "values": {"net_doping_per_cm3": [1e+18, 1e+19, 1e+20, 1e+21], "seebeck_coefficient_microvolt_per_K": {"300 K": [716, 518, 319, 121], "600 K": [760, 561, 362, 161], "900 K": [790, 592, 394, 194]}, "seebeck_coefficient_with_scattering_by_density_of_states_microvolt_per_K": {"300 K": [716, 518, 322, 138], "600 K": [761, 562, 364, 159], "900 K": [778, 579, 380, 176]}, "seebeck_coefficient_by_axis_microvolt_per_K": {"best conducting": {"300 K": [720, 521, 323, 124], "600 K": [756, 557, 358, 153], "900 K": [778, 580, 381, 179]}, "second": {"300 K": [667, 468, 268, 55], "600 K": [754, 556, 359, 186], "900 K": [null, null, null, 324]}, "third": {"300 K": [null, null, null, null], "600 K": [898, 700, 503, 317], "900 K": [null, null, null, 269]}}, "conductivity_over_relaxation_time_1e18_per_ohm_m_s": {"300 K": [0.0075, 0.074, 0.74, 6.7], "600 K": [0.0059, 0.059, 0.59, 5.4], "900 K": [0.0046, 0.046, 0.45, 4.1]}, "conductivity_over_relaxation_time_by_axis_1e18_per_ohm_m_s": {"best conducting": {"300 K": [0.02, 0.2, 2.0, 19], "600 K": [0.016, 0.16, 1.6, 15], "900 K": [0.012, 0.12, 1.2, 11]}, "second": {"300 K": [0.0015, 0.015, 0.14, 0.91], "600 K": [0.00088, 0.0088, 0.086, 0.7], "900 K": [0.00079, 0.0079, 0.08, 0.88]}, "third": {"300 K": [null, null, null, null], "600 K": [0.00053, 0.0053, 0.053, 0.61], "900 K": [0.00077, 0.0077, 0.076, 0.72]}}, "fermi_level_below_the_valence_band_top_eV": {"300 K": [-0.16, -0.1, -0.04, 0.04], "600 K": [-0.37, -0.25, -0.13, 0.01], "900 K": [-0.59, -0.41, -0.23, -0.04]}, "conductivity_mass_in_electron_masses": {"300 K": [3.8, 3.8, 3.8, 4.2], "600 K": [4.8, 4.8, 4.8, 5.3], "900 K": [6.2, 6.2, 6.2, 6.8]}, "seebeck_mass_in_electron_masses": {"300 K": [5.6, 5.6, 5.5, 4.6], "600 K": [3.9, 3.9, 3.9, 3.4], "900 K": [3.3, 3.3, 3.3, 3.0]}, "highest_power_factor_over_relaxation_time_1e10_W_per_m_K2_s": {"300 K": 12, "600 K": 14, "900 K": 16}, "doping_at_that_power_factor_per_cm3": {"300 K": 5e+20, "600 K": 7e+20, "900 K": 1e+21}, "seebeck_coefficient_at_that_power_factor_microvolt_per_K": {"300 K": 180, "600 K": 191, "900 K": 194}, "gap_of_these_bands_eV": 6.51}, "structure": {"cell": {"a": 14.431, "b": 6.739, "c": 10.426, "beta": 122.2}, "sites": [["Y", "8f", 0.0367, 0.2446, 0.4653], ["Y", "8f", 0.1416, 0.1234, 0.8352], ["Si", "8f", 0.1814, 0.4094, 0.3075], ["O", "8f", 0.0178, 0.0954, 0.8974], ["O", "8f", 0.0898, 0.4978, 0.1415], ["O", "8f", 0.1191, 0.2133, 0.3206], ["O", "8f", 0.2036, 0.1466, 0.6751], ["O", "8f", 0.2005, 0.4319, 0.9371]], "relaxed_in": "r²SCAN", "starting_structure": "a measured one from the Crystallography Open Database"}, "ground_state": {"method": "r²SCAN", "program": "dft", "energy_above_hull_meV_per_atom": 0, "magnetic_order": "none"}, "notes_on_the_results": {"notes": ["The bands are r²SCAN's, corrected by a fit to HSE06's own levels at 36 k-points. Near the edges the fit misses a point that is left out of it by about 2 meV, on average.", "The bands have a gap of 6.51 eV, against a gap of 5.46 eV in r²SCAN with spin–orbit coupling.", "Within 0.3 eV of their top, the valence bands have maxima at Γ (one valley), at Γ (one valley, 0.18 eV lower), at the zone-boundary point k = (0, 0, 0.5) (one valley, 0.21 eV lower), at a point near k = (0, 0.17, 0.5) (2 valleys, 0.23 eV lower) and further off at other points. Here k is in the reciprocal axes of the conventional cell. Valleys with a barrier of under 15 meV between them count as one. Where two bands cross, the interpolation can make the crossing look like a valley.", "The sums count the calculated bands' states within 1.2 eV of the band edges, with BoltzTraP2's limit on the Fermi function's argument (fd._FD_XMAX) set to 60. For the second set, our script finds the mean squared velocity at each energy in bins of 0.005 meV, on up to eight randomly shifted k-meshes.", "BoltzTraP2 interpolated the bands from 474 k-points that symmetry leaves distinct, and misses further points near the edges by about 1 meV. The crystal's lattice planes lie up to 8.8 Å apart, so each k-point near a band edge was put on a line of 12 across the zone, at right angles to those planes. As a check, the sums were repeated with lines of half as many, and with a Fourier series that is smoother from one line to the next, each time with other random shifts. That changes the given tables of Seebeck coefficients and conductivities by 4% or less, with a coefficient's size taken as at least 86 μV/K and at most 500. Any that it changes by over 5%, or doesn't give, is null, as is an axis's coefficient wherever its conductivity is. So is any mass or power factor that rests on one, or itself changes by over 10%, or whose best doping isn't settled. The values along an axis are null wherever it conducts under 2% as well as the best, since the fit's errors of a few meV can exceed the bands' own dispersion along it.", "The values without an axis are for grains of all orientations side by side. In so low a symmetry the axes are the conductivity's principal ones, which are found anew at each doping and temperature. It can conduct under 5% as well along the second and along the third as it does at best, so the coefficient there is of little use.", "The highest power factor is sought among the dopings of 10¹⁷ to 10²¹ per cm³ that give the coefficient the carriers' own sign, and leave the Fermi level within 0.5 eV of the gap. At 900 K it is still rising at one of those limits."]}, "run_times": {"this_property": ["r²SCAN+SOC single point with band energies, 11 runs (32 atoms, 30 k-points): from 18 s (bands at 5 k-points) to 5.4 min (bands at 67 k-points) on 16 vCPUs, summing to 22 min.", "Gaussian-process model of a hybrid's correction to the bands, 3 runs: 1 to 2 s each on 4 vCPUs (AMD EPYC), summing to 5 s.", "HSE06+SOC single point with band energies, 5 runs (32 atoms, 12 k-points, bands at 6 k-points, light settings): 1.7 to 2.1 min each on 32 vCPUs (AMD EPYC), summing to 9.7 min.", "BoltzTraP2, band interpolation and Boltzmann transport, 3 runs (32 atoms, 26 bands): from 39 s (474 irreducible k-points) to 48 s (255 irreducible k-points) on 4 vCPUs (Intel Xeon), summing to 2.2 min.", "BoltzTraP2, band interpolation and search for valleys (32 atoms, 26 bands, 148 irreducible k-points): 3 s on 4 vCPUs (Intel Xeon).", "Together these used 11 vCPU-hours."]}}